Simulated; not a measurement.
{"formula": "Cu2HgGeS4", "space_group": "I-42m", "property": "band gap", "method": {"name": "HSE06, without phonons or spin–orbit coupling, but for the values that name the coupling", "program": "dft", "known_error": "In our tests on 80 compounds of Cu or Ag, HSE06 missed the measured gap by 0.35 eV on average, and was usually too narrow."}, "notes": ["The change that spin–orbit coupling makes to the gap is from HSE06 made self-consistent with it.", "The remaining notes are on the crystal's structure and ground state.", "The ground state's two gaps alone don't show whether spin–orbit coupling has inverted the bands."], "values": {"band_gap_eV": 1.09, "gap_type": "direct", "valence_top_at": "Γ", "conduction_bottom_at": "Γ", "least_direct_gap_eV": 1.09, "band_gap_with_spin_orbit_eV": 1.08, "least_direct_gap_with_spin_orbit_eV": 1.08}, "measured": ["Measured on Cu2HgGeS4 (high-temperature orthorhombic, Pmn21): band gap 1.6 eV."], "structure": {"cell": {"a": 5.507, "c": 10.494}, "sites": [["Cu", "4d", 0, 0.5, 0.25], ["Hg", "2a", 0, 0, 0], ["Ge", "2b", 0, 0, 0.5], ["S", "8i", 0.2251, 0.2251, 0.365]], "relaxed_in": "r²SCAN", "starting_structure": "a measured one from the Crystallography Open Database"}, "ground_state": {"method": "r²SCAN", "program": "dft", "energy_above_hull_meV_per_atom": 0, "band_gap_eV": 0.31, "band_gap_with_spin_orbit_eV": 0.28, "magnetic_order": "none"}, "run_times": {"this_property": ["HSE06 single point with band energies (8 atoms, 5×5×5 k-mesh, bands at 2 k-points): 42 s on 16 vCPUs (Intel Xeon).", "HSE06+SOC single point (8 atoms, 5×5×5 k-mesh): 4.9 min on 16 vCPUs (Intel Xeon).", "Together these used 89 vCPU-minutes."]}}